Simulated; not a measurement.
{"formula": "NH4CoPO4·H2O", "space_group": "Pmn2_1", "property": "orbital make-up of the electronic states", "method": {"name": "r²SCAN+U+rVV10 (U = 2.3 eV on Co), with Löwdin's projections of the states", "program": "our DFT code", "known_error": "In our tests on eleven compounds of Cr to Ni, VASP's U, which acts on other orbitals than our DFT code's, gave the d states 1 to 9 points more of the valence edge, in one made the lowest empty state another band's, and moved the d states' centre up by up to 0.4 eV and the anion's p down by up to 0.6 in the five where those were compared, while another choice of orbitals often changes a share by 10 to 60% of itself."}, "notes": ["Our DFT code projects the states on free atoms' orbitals, made orthogonal by Löwdin's method, and our own script averages over energy, so counts and shares are approximate.", "A shell's centre is the mean energy of the middle 80% of its filled states, over all its element's atoms, and its marks are the means around their 10% and 90% points. Its count includes its share of the bonds, so a formally empty shell has one too.", "What a shell has below the lowest energy that is counted, as in the 2s bands of N, O and F, is left out, so its count can be short.", "Energies are from the valence-band top, and states are counted down to −12 eV. A shell may have gaps between its marks, so its centre is a mean and needn't be a level. Weight in a distant band can pull a mark far out, and the centre too.", "The U lowers the filled states of the shell that it acts on and raises the empty ones, so these figures depend on its size.", "The shares of the highest filled and the lowest empty state are means over any states that are degenerate with them. Those within 0.3 eV can differ, since a flatter band nearby can outweigh that state.", "The rest of the states lies in shells that aren't named, such as most elements' outer s, or in no orbital, as between the atoms. Most metals' empty p shells aren't projected on, so their neighbours' counts and shares take in part of that weight.", "The remaining notes are on the crystal's structure and ground state.", "In our tests on oxides, the gap in r²SCAN with a U missed measured ones by 0.5 eV on average, and was about as often too wide as too narrow.", "r²SCAN+U+rVV10 can choose the wrong magnetic order, or give one to a crystal that really has none."], "caution": "The crystal's structure or ground state is in some doubt; see the notes after the results.", "values": {"filled_shells": {"N 2p": {"electrons_per_atom": 4.2, "centre_eV": -8.15, "lower_mark_eV": -8.9, "upper_mark_eV": -5.4}, "H 1s": {"electrons_per_atom": 0.4, "centre_eV": -8.36, "lower_mark_eV": -9.0, "upper_mark_eV": -6.8}, "Co 3d": {"electrons_per_atom": 7.2, "centre_eV": -2.52, "lower_mark_eV": -5.4, "upper_mark_eV": -0.5}, "P 3p": {"electrons_per_atom": 1.1, "centre_eV": -5.82, "lower_mark_eV": -7.3, "upper_mark_eV": -3.3}, "O 2p": {"electrons_per_atom": 5.1, "centre_eV": -3.99, "lower_mark_eV": -7.7, "upper_mark_eV": -1.4}}, "shares_within_0.3_eV_of_the_valence_band_top_percent": {"Co 3d": 61, "O 2p": 38, "the rest": 1}, "shares_within_0.3_eV_of_the_conduction_band_bottom_percent": {"Co 3d": 95, "O 2p": 3, "the rest": 1}, "shares_of_the_highest_filled_state_percent": {"Co 3d": 59, "O 2p": 40, "the rest": 1}, "shares_of_the_lowest_empty_state_percent": {"Co 3d": 95, "O 2p": 3, "the rest": 2}}, "structure": {"cell": {"a": 5.592, "b": 8.73, "c": 4.752}, "sites": [["N", "2a", 0, 0.0269, 0], ["H", "2a", 0, 0.9615, 0.1844], ["H", "2a", 0, 0.9555, 0.8238], ["H", "4b", 0.1389, 0.3103, 0.4373], ["H", "4b", 0.1518, 0.0932, 0.9952], ["Co", "2a", 0, 0.4741, 0.8649], ["P", "2a", 0, 0.6929, 0.4379], ["O", "2a", 0, 0.2953, 0.5592], ["O", "2a", 0, 0.6656, 0.123], ["O", "2a", 0, 0.8662, 0.4977], ["O", "4b", 0.2199, 0.6169, 0.5856]], "relaxed_in": "r²SCAN+U+rVV10 (U = 2.3 eV on Co)", "starting_structure": "a measured one from the Crystallography Open Database"}, "ground_state": {"method": "r²SCAN+U+rVV10", "program": "our DFT code", "energy_above_hull_meV_per_atom": 0, "magnetic_order": "antiferromagnetic"}, "notes_on_the_results": {"notes": ["The remaining notes are on the crystal's structure and ground state.", "The electrons with a U may settle in several states, and this is the lowest that a search found in this cell."]}, "run_times": {"this_property": ["Our DFT code, r²SCAN+U+rVV10 single point with density of states (28 atoms, 90 k-points, 840-point k-mesh for the density of states, spin-polarised): 2.3 min on 16 vCPUs (AMD EPYC)."]}}